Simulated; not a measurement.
{"formula": "C10H16Br3HgN", "space_group": "P-1", "property": "orbital make-up of the electronic states", "method": {"name": "r²SCAN+rVV10, with Löwdin's projections of the states", "program": "our DFT code", "known_error": "In our tests on 61 crystals, our DFT code and VASP agreed within 0.05 eV on a centre and 1 point on a share nine times in ten, but another choice of orbitals often changes a share by 10 to 60% of itself, and typically moves a centre by 0.1 eV, or by 0.3 for an early metal's d and 0.7 for a metal's p."}, "notes": ["Our DFT code projects the states on free atoms' orbitals, made orthogonal by Löwdin's method, and our own script averages over energy, so counts and shares are approximate.", "A shell's centre is the mean energy of the middle 80% of its filled states, over all its element's atoms, and its marks are the means around their 10% and 90% points. Its count includes its share of the bonds, so a formally empty shell has one too.", "What a shell has below the lowest energy that is counted, as in the 2s bands of N, O and F, is left out, so its count can be short.", "Energies are from the valence-band top, and states are counted down to −12 eV, or −17 for Hg 5d. A shell may have gaps between its marks, so its centre is a mean and needn't be a level. Weight in a distant band can pull a mark far out, and the centre too.", "The shares of the highest filled and the lowest empty state are means over any states that are degenerate with them. Those within 0.3 eV can differ, since a flatter band nearby can outweigh that state.", "These states are calculated without spin–orbit coupling, which would split Br 4p and Hg 5d.", "The remaining notes are on the crystal's structure and ground state.", "In a crystal of molecules, the gap in r²SCAN+rVV10 was typically 35 to 45% narrower than by G₀W₀ in our tests."], "caution": "Some of these results are doubtful; see the notes after them.", "values": {"filled_shells": {"N 2p": {"electrons_per_atom": 2.4, "centre_eV": -5.94, "lower_mark_eV": -7.6, "upper_mark_eV": -3.6}, "H 1s": {"electrons_per_atom": 0.7, "centre_eV": -5.1, "lower_mark_eV": -8.8, "upper_mark_eV": -3.0}, "Hg 5d": {"electrons_per_atom": 10.0, "centre_eV": -5.38, "lower_mark_eV": -5.6, "upper_mark_eV": -4.0}, "C 2p": {"electrons_per_atom": 3.0, "centre_eV": -4.45, "lower_mark_eV": -8.2, "upper_mark_eV": -0.9}, "Br 4p": {"electrons_per_atom": 5.6, "centre_eV": -0.88, "lower_mark_eV": -3.2, "upper_mark_eV": -0.2}}, "shares_within_0.3_eV_of_the_valence_band_top_percent": {"Br 4p": 67, "C 2p": 28, "Hg 5d": 4, "the rest": 1}, "shares_within_0.3_eV_of_the_conduction_band_bottom_percent": {"Br 4p": 37, "C 2p": 3, "H 1s": 1, "Hg 5d": 1, "the rest": 58}, "shares_of_the_highest_filled_state_percent": {"Br 4p": 63, "C 2p": 34, "Hg 5d": 2, "the rest": 1}, "shares_of_the_lowest_empty_state_percent": {"Br 4p": 35, "H 1s": 4, "C 2p": 2, "Hg 5d": 1, "the rest": 59}}, "structure": {"cell": {"a": 8.916, "b": 9.647, "c": 9.867, "alpha": 79.72, "beta": 71.14, "gamma": 61.92}, "sites": [["N", "2i", 0.1726, 0.1784, 0.1823], ["H", "2i", 0.0272, 0.4118, 0.2525], ["H", "2i", 0.0733, 0.1931, 0.4063], ["H", "2i", 0.0823, 0.651, 0.8292], ["H", "2i", 0.0963, 0.3909, 0.0627], ["H", "2i", 0.0743, 0.0948, 0.0628], ["H", "2i", 0.1332, 0.8374, 0.267], ["H", "2i", 0.1064, 0.2309, 0.716], ["H", "2i", 0.2238, 0.0007, 0.3424], ["H", "2i", 0.2561, 0.1359, 0.963], ["H", "2i", 0.2488, 0.7053, 0.574], ["H", "2i", 0.2917, 0.9639, 0.0783], ["H", "2i", 0.3265, 0.2344, 0.2663], ["H", "2i", 0.3881, 0.2296, 0.0752], ["H", "2i", 0.4184, 0.0365, 0.6275], ["H", "2i", 0.4404, 0.0496, 0.18], ["H", "2i", 0.489, 0.7744, 0.5535], ["Hg", "2i", 0.4557, 0.5233, 0.2074], ["C", "2i", 0.0035, 0.0759, 0.6978], ["C", "2i", 0.0429, 0.3455, 0.1663], ["C", "2i", 0.0414, 0.9276, 0.6602], ["C", "2i", 0.1083, 0.1083, 0.3282], ["C", "2i", 0.1381, 0.1147, 0.6878], ["C", "2i", 0.2005, 0.0859, 0.0627], ["C", "2i", 0.2176, 0.8191, 0.6083], ["C", "2i", 0.3133, 0.0053, 0.6374], ["C", "2i", 0.3454, 0.1726, 0.1755], ["C", "2i", 0.3529, 0.8584, 0.5965], ["Br", "2i", 0.2068, 0.5006, 0.4109], ["Br", "2i", 0.2901, 0.6905, 0.9791], ["Br", "2i", 0.4103, 0.2968, 0.7688]], "relaxed_in": "r²SCAN+rVV10", "starting_structure": "a measured one from the Crystallography Open Database"}, "ground_state": {"method": "r²SCAN+rVV10", "program": "our DFT code", "energy_above_hull_meV_per_atom": 112, "magnetic_order": "none"}, "notes_on_the_results": {"notes": ["The rest of the states lies in shells that aren't named, such as most elements' outer s, or in no orbital, as between the atoms. At the conduction-band bottom it is so large that the named shells are a poor description. Most metals' empty p shells aren't projected on, so their neighbours' counts and shares take in part of that weight."]}, "run_times": {"this_property": ["Our DFT code, r²SCAN+rVV10 single point with density of states (62 atoms, 36 k-points, 336-point k-mesh for the density of states): 5.4 min on 16 vCPUs (Intel Xeon)."]}}